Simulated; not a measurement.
{"formula": "BaEuH2I2", "space_group": "P4mm", "property": "electric field gradients and quadrupole couplings", "method": {"name": "r²SCAN+rVV10", "program": "dft", "known_error": "In our tests on 74 crystals, none a known magnet or with a U, 83 quadrupole couplings lay typically 10% from the measured ones, but small ones can be far off, and in four salts with nearly degenerate d orbitals Fe's Mössbauer splittings were mostly 1.6 to 3 times too large."}, "notes": ["The gradients are for atoms at rest. Vzz is the tensor's principal value of largest size. A coupling is the size of eQVzz/h, for the isotope's tabulated quadrupole moment Q (Stone, IAEA, INDC(NDS)-0833, 2021). A site's number counts its element's sites in the structure's order.", "Spin–orbit coupling is left out, which can move the gradients at and beside Eu and I. In our tests it moved some heavy elements' by next to nothing, and Bi's in Bi₂Se₃ by over half.", "We haven't compared a gradient at Eu with measurement, so the known error doesn't cover it.", "The gradients are those of the magnetic state, whose order, uneven filling of the orbitals or slight distortion can give a site a gradient or an asymmetry that the structure's symmetry forbids. Where it makes a site's atoms differ, the largest is given. An NQR line leaves out the hyperfine field of that order, which would split it.", "Our tests had no ²H.", "The remaining notes are on the crystal's structure and ground state.", "r²SCAN can make the volume of a compound of divalent Eu 5% too small.", "r²SCAN puts europium's filled 4f states too high, so the real gap may be much wider than r²SCAN's.", "With spin–orbit coupling a gap in r²SCAN+rVV10 is usually too narrow, so it needn't be nearer the real one than the gap without.", "r²SCAN+rVV10 can choose the wrong magnetic order, or give one to a crystal that really has none."], "caution": "The crystal's structure or ground state is in some doubt; see the notes after the results.", "values": {"sites": {"Ba": {"Vzz_1e21_V_per_m2": 4.36, "asymmetry": 0.0, "isotope": "137Ba", "quadrupole_coupling_size_MHz": 24.9, "highest_NQR_line_MHz": 12.4}, "Eu": {"Vzz_1e21_V_per_m2": 7.6, "asymmetry": 0.0, "isotope": "151Eu", "quadrupole_coupling_size_MHz": 166, "highest_NQR_line_MHz": 49.8}, "H": {"Vzz_1e21_V_per_m2": -0.054, "asymmetry": 0.38, "isotope": "2H", "quadrupole_coupling_size_MHz": 0.0037, "highest_NQR_line_MHz": 0.0031}, "I1": {"Vzz_1e21_V_per_m2": -3.24, "asymmetry": 0.0, "Vzz_axis": "along c", "isotope": "127I", "quadrupole_coupling_size_MHz": 54.0, "highest_NQR_line_MHz": 16.2}, "I2": {"Vzz_1e21_V_per_m2": 4.48, "asymmetry": 0.0, "Vzz_axis": "along c (towards a neighbouring Eu)", "isotope": "127I", "quadrupole_coupling_size_MHz": 74.6, "highest_NQR_line_MHz": 22.4}}}, "structure": {"cell": {"a": 4.499, "c": 7.762}, "sites": [["Ba", "1a", 0, 0, 0], ["Eu", "1b", 0.5, 0.5, 0.3369], ["H", "2c", 0.5, 0, 0.1801], ["I", "1a", 0, 0, 0.5006], ["I", "1b", 0.5, 0.5, 0.8156]], "relaxed_in": "r²SCAN+rVV10", "starting_structure": "a calculated one from the Open Quantum Materials Database"}, "ground_state": {"method": "r²SCAN+rVV10", "program": "dft", "energy_above_hull_meV_per_atom": 29, "magnetic_order": "antiferromagnetic"}, "notes_on_the_results": {"notes": ["By Löwdin's projections, I1's p orbital along the axis of Vzz holds 1.76 electrons, and the two across it 1.75 each on average; I2's p orbital along the axis of Vzz holds 1.75 electrons, and the two across it 1.76 each on average. These counts move charge from anions to cations, so they compare only between sites with like neighbours, and to about 0.03 electron. In our tests an imbalance of under 0.2 electron followed the gradient poorly.", "The remaining notes are on the crystal's structure and ground state.", "The crystal's strongest bonds, judged by their lengths, formed layers before its relaxation, and now form a three-dimensional network."]}, "run_times": {"this_property": ["r²SCAN+rVV10 single point with electric field gradients (12 atoms, 144 k-points, spin-polarised): 33 s on 16 vCPUs (Intel Xeon).", "r²SCAN+rVV10 single point (12 atoms, 144 k-points, spin-polarised): 21 s on 16 vCPUs (Intel Xeon).", "Together these used 14 vCPU-minutes."]}}